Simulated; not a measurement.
{"formula": "Sc3PtZn2", "space_group": "P-3m1", "property": "phonon-limited electrical resistivity", "method": {"name": "Harmonic phonons and their coupling to the electrons by linear response in r²SCAN, without spin–orbit coupling, and then the Boltzmann equation, whose result our own script scales to the converged plasma energy", "program": "dft", "known_error": "In our tests it gave 0.35 to 1.6 times the measured resistivities of 37 compounds, and typically 0.85 times."}, "notes": ["The mesh of phonons stands for a supercell 11 Å wide. The electrons' smearing of 0.4 eV, with which the phonons were calculated, can hide a weak charge-density wave. For the sums over the Fermi surface, the phonons and their coupling were interpolated onto a much denser mesh.", "The resistivity that is given without an axis is the inverse of the conductivity's mean over directions, the mean free path is a mean too, and the plasma energy a root mean square.", "Spin–orbit coupling is left out, which may matter with Pt.", "In our tests on 20 superconductors, λ in r²SCAN was typically 1.5 times the value inferred from experiment."], "caution": "Some of these results are doubtful; see the notes after them.", "structure": {"cell": {"a": 4.673, "c": 5.73}, "sites": [["Sc", "1a", 0, 0, 0], ["Sc", "2d", "1/3", "2/3", 0.3411], ["Pt", "1b", 0, 0, 0.5], ["Zn", "2d", "1/3", "2/3", 0.8479]], "relaxed_in": "r²SCAN", "starting_structure": "a calculated one from the Alexandria database"}, "values": {"resistivity_300K_microohm_cm": 41, "resistivity_by_axis_300K_microohm_cm": {"a": 37, "c": 52}, "resistivity_rise_300K_percent_per_K": 0.35, "resistivity_77K_microohm_cm": 8.1, "resistivity_of_8nm_wire_along_best_of_three_axes_300K_microohm_cm": 52, "current_weighted_mean_free_path_300K_nm": 3.5, "drude_lifetime_300K_fs": 7.1, "electronic_thermal_conductivity_by_wiedemann_franz_300K_W_per_m_K": 18, "plasma_energy_eV": 4.1, "plasma_energy_by_axis_eV": {"a": 4.3, "c": 3.6}, "root_mean_square_fermi_speed_1e6_m_per_s": 0.43, "states_of_both_spins_at_fermi_level_per_eV_per_atom": 0.64, "electron_phonon_coupling_lambda": 0.53, "transport_electron_phonon_coupling": 0.6, "phonon_energy_below_which_half_of_the_transport_coupling_lies_meV": 8.0, "phonon_energy_below_which_half_of_the_resistivity_at_77K_lies_meV": 7.0}, "ground_state": {"method": "r²SCAN", "program": "dft", "energy_above_hull_meV_per_atom": 0, "magnetic_order": "none"}, "notes_on_the_results": {"notes": ["In μΩ cm, the resistivity is 1207 times the transport coupling, λ_tr, over the square of the plasma energy in eV, times 0.97 for how fully 300 K excites the phonons, and times 0.98 for the rest: the current favours the states that scatter least, and the bands change within kT of the Fermi level. The rise with temperature and the value at 77 K are by Ziman's formula, which at 77 K lay 10 to 80% above the full Boltzmann equation in our tests.", "The wire is a square one along a, the best of three directions at right angles, whose walls scatter every electron diffusely. Wires in other directions may differ: in our two tests on cubic metals, they gave up to 7% more in NiAl, and about twice as much in ReO₃.", "The mean free path isn't scaled to the converged plasma energy, and its convergence with the mesh for the Fermi surface wasn't checked. With an eighth of the points on the mesh for the Fermi surface, the resistivity comes out within 1%, and the wire's differs by under 1%. The full mesh's density of states is within 3% of the converged one. The phonons' own mesh wasn't refined. At q = (0.5, 0, 0) and q = (0.5, 0, 0.5) in the reciprocal axes of the cell that is given, where a distortion would double the primitive cell, the phonons are merely interpolated, so an instability there could be missed."]}, "run_times": {"this_property": ["r²SCAN single point, 2 runs (6 atoms): 5 s (100 k-points) and 12 s (972 k-points) on 4 vCPUs (Intel Xeon).", "r²SCAN relaxation (6 atoms, 448 k-points, 2 steps): 11 s on 4 vCPUs (Intel Xeon 6975P-C).", "r²SCAN DFPT electron–phonon coupling with its ground state, Boltzmann resistivity and Eliashberg equations (6 atoms, 486 k-points, 18-point q-mesh, 9,216-point fine k- and q-mesh): 8.2 min on 60 vCPUs (Intel Xeon).", "Together these used 8.3 vCPU-hours."]}}